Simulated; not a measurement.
{"formula": "Sr2Ag9In3", "space_group": "Cmcm", "property": "relaxed structure and formation energy", "method": {"name": "r²SCAN", "program": "dft", "known_error": "On alloys and other crystals with few anions or none in our tests, it missed measured formation enthalpies by 0.05 eV per atom and volumes by 1.5% on average. Its competing phases and elements may have used any of our builds. Put on one zero, their energies agreed within 0.13 meV per atom in nine of ten, but about one magnetic run in fifty ended in another state."}, "notes": ["A learned potential took the relaxation's first steps, and DFT finished it. No distortion of lower symmetry was looked for, except any that an order of spins or orbitals brings, so the crystal may be unstable against one.", "The hull is built from a list of measured and predicted phases of these elements, in the same method. Most of those were relaxed by a learned potential and then loosely by DFT, which in a few left the potential's cell as it was.", "In our tests the cohesive energies of 22 transition metals missed by 0.4 eV per atom on average, and a compound carries its elements' errors in proportion.", "The states at the Fermi level are averaged over about 0.1 eV.", "A label such as Ag1 counts that element's sites, in the structure's order.", "The formation energy is relative to fcc Sr (ferromagnetic in r²SCAN, unlike the real metal; the moments lower that metal by about 8 meV per Sr atom), fcc Ag and tetragonal In.", "Our list of phases has no other structure of this formula, so none was compared."], "values": {"formation_energy_eV_per_atom": -0.222, "energy_above_hull_meV_per_atom": 16, "cohesive_energy_eV_per_atom": 2.84, "band_gap_eV": 0.0, "states_at_fermi_level_per_eV_per_atom": 0.32, "unenhanced_sommerfeld_coefficient_mJ_per_K2_per_mol_of_atoms": 0.76, "density_g_per_cm3": 8.14, "volume_Å3_per_atom": 21.73, "magnetic_order": "none", "dimensions_of_bonding": 3, "is_polar": false, "nearest_neighbours_Å": {"Ag–Ag": 2.76, "Ag–In": 2.8, "Sr–Ag": 3.31}, "neighbours": {"Sr": "11 Ag at 3.31 to 3.75 Å and 4 In (2 at 3.62 and 2 at 3.67 Å)", "Ag1": "2 In at 2.80 Å, 8 Ag (4 at 2.84, 2 at 2.93 and 2 at 3.12 Å) and 2 Sr at 3.56 Å [icosahedron]", "Ag2": "8 Ag at 2.78 to 3.17 Å, 3 In (1 at 2.94 and 2 at 3.01 Å) and 2 Sr at 3.48 Å", "Ag3": "8 Ag at 2.76 to 3.17 Å, 2 In at 2.81 Å and 2 Sr at 3.34 and 3.75 Å", "Ag4": "3 In (1 at 2.81, 1 at 2.89 and 1 at 2.96 Å), 5 Ag at 2.84 to 3.26 Å and 3 Sr (1 at 3.31, 1 at 3.35 and 1 at 3.42 Å)", "In1": "8 Ag (2 at 2.80, 2 at 2.94 and 4 at 2.96 Å) and 4 Sr at 3.62 Å [icosahedron]", "In2": "8 Ag (4 at 2.81, 2 at 2.89 and 2 at 3.01 Å) and 2 Sr at 3.67 Å"}, "lowest_mixture_of_other_formulas": [{"formula": "Ag", "share_of_atoms": 0.464}, {"formula": "SrIn2", "space_group": "P6_3/mmc", "share_of_atoms": 0.321, "formation_energy_eV_per_atom": -0.621, "structure_is_from": "the Materials Project"}, {"formula": "SrAg5", "space_group": "P6/mmm", "share_of_atoms": 0.214, "formation_energy_eV_per_atom": -0.181, "structure_is_from": "the Materials Project"}], "energy_above_that_mixture_meV_per_atom": 16}, "structure": {"cell": {"a": 14.358, "b": 8.602, "c": 9.853}, "sites": [["Sr", "8g", 0.1539, 0.1698, 0.25], ["Ag", "4c", 0, 0.8454, 0.25], ["Ag", "8f", 0, 0.3406, 0.0219], ["Ag", "8g", 0.0961, 0.5455, 0.25], ["Ag", "16h", 0.164, 0.1819, 0.5898], ["In", "4a", 0, 0, 0], ["In", "8e", 0.3141, 0, 0]], "relaxed_in": "r²SCAN", "before_relaxation": {"source": "a calculated one from the Alexandria database", "space_group": "Cmcm", "cell": {"a": 14.514, "b": 8.623, "c": 10.025}, "sites": [["Sr", "8g", 0.1543, 0.1692, 0.25], ["Ag", "4c", 0, 0.8482, 0.25], ["Ag", "8f", 0, 0.3395, 0.0266], ["Ag", "8g", 0.0968, 0.5462, 0.25], ["Ag", "16h", 0.1643, 0.1801, 0.5894], ["In", "4a", 0, 0, 0], ["In", "8e", 0.3155, 0, 0]]}}, "notes_on_the_results": {"notes": ["No lower state came from starting with parallel spins."]}, "run_times": {"relaxation_and_ground_state": ["The learned potential PET-MAD, first guess at the structure, which DFT may not use (28 atoms): 18 s on 4 vCPUs (AMD EPYC).", "r²SCAN single point (28 atoms, 16 k-points, spin-polarised): 23 s on 4 vCPUs (AMD EPYC).", "r²SCAN single point, 4 runs (28 atoms): from 8 s (60 k-points, light settings) to 17 s (144 k-points) on 16 vCPUs (AMD EPYC), summing to 51 s.", "r²SCAN relaxation (28 atoms, 60 k-points, 5 steps): 25 s on 16 vCPUs (AMD EPYC).", "r²SCAN single point with band energies (28 atoms, 72 k-points, bands at 91 k-points): 33 s on 16 vCPUs (AMD EPYC).", "Together these used 32 vCPU-minutes."]}}